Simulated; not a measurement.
{"formula": "C18H16N2O2S2", "space_group": "P-1", "property": "relaxed structure and formation energy", "method": {"name": "r²SCAN+rVV10", "program": "dft", "known_error": "On molecular and organic crystals with hydrogen in our tests, none with a Hubbard U, it put 14 formation energies 0.1 eV per atom below their measured enthalpies, and made volumes 5% too small, on average. Its competing phases and elements may have used any of our builds. Put on one zero, their energies agreed within 0.13 meV per atom in nine of ten, but about one magnetic run in fifty ended in another state."}, "notes": ["The hull is built from a list of measured and predicted phases of these elements, in the same method. Most of those were relaxed by a learned potential and then loosely by DFT, which in a few left the potential's cell as it was.", "The formation energy leaves out zero-point energy, which matters with so much hydrogen.", "The cohesive energy is relative to free atoms, and not to free molecules.", "An organic compound can lie far above the hull and still keep, since its bonds change only over high barriers.", "The groups are judged by their atoms' distances, and leave out bonds to metals.", "A label such as C1 counts that element's sites, in the structure's order.", "The formation energy is relative to graphite, H₂ molecules, O₂ molecules, N₂ molecules and orthorhombic S₈.", "Our list of phases has no other structure of this formula, so none was compared.", "In a crystal of molecules, the gap in r²SCAN+rVV10 was typically 35 to 45% narrower than by G₀W₀ in our tests."], "values": {"formation_energy_eV_per_atom": -0.072, "energy_above_hull_meV_per_atom": 226, "cohesive_energy_eV_per_atom": 5.01, "band_gap_eV": 2.98, "gap_is_direct": false, "least_direct_gap_eV": 3.05, "density_g_per_cm3": 1.53, "volume_Å3_per_atom": 9.66, "magnetic_order": "none", "covalent_groups_of_non_metals_per_formula_unit": {"C18H16N2O2S2": 1}, "dimensions_of_bonding": 0, "is_polar": false, "nearest_neighbours_Å": {"C–H": 1.08, "C–N": 1.28, "C–O": 1.36, "C–C": 1.38, "C–S": 1.78}, "neighbours": {"C1 and C9": "1 N at 1.28 Å, 1 O at 1.36 Å and 1 C at 1.45 to 1.46 Å", "C2 and C8": "2 C at 1.39 to 1.41 Å (119° apart) and 1 S at 1.78 Å", "C3 and C7": "2 H at 1.09 Å (110° apart), 1 O at 1.45 to 1.46 Å and 1 C at 1.54 Å (O–C–C 104°)", "C4 and C11": "3 C at 1.40 to 1.46 Å", "C5, C10, C13, C14, C15, C16, C17 and C18": "1 H at 1.08 Å and 2 C at 1.38 to 1.40 Å (C–C–C 119 to 121°)", "C6 and C12": "2 H at 1.09 Å (108° apart), 1 N at 1.46 Å and 1 C at 1.54 Å (N–C–C 104°)", "H1, H2, H3, H4, H5, H6, H7, H8, H9, H10, H11, H12, H13, H14, H15 and H16": "1 C at 1.08 to 1.09 Å", "O1 and O2": "2 C at 1.36 to 1.46 Å (106° apart)", "N1 and N2": "2 C (1 at 1.28 and 1 at 1.46 Å) (107 to 108° apart)", "S1 and S2": "1 C at 1.78 Å and 1 S at 2.07 Å (C–S–S 104 to 106°)"}, "lowest_mixture_of_other_formulas": [{"formula": "C", "share_of_atoms": 0.425}, {"formula": "(NH4)2S", "space_group": "Fm-3m", "share_of_atoms": 0.206, "formation_energy_eV_per_atom": -0.377, "structure_is_from": "OQMD"}, {"formula": "H2O", "space_group": "R-3", "share_of_atoms": 0.15, "formation_energy_eV_per_atom": -1.067, "structure_is_from": "the Materials Project"}, {"formula": "CH4", "space_group": "I-43m", "share_of_atoms": 0.125, "formation_energy_eV_per_atom": -0.258, "structure_is_from": "the Materials Project"}, {"formula": "(NH4)2S5", "space_group": "P2_1/c", "share_of_atoms": 0.094, "formation_energy_eV_per_atom": -0.3, "structure_is_from": "the Materials Project"}], "energy_above_that_mixture_meV_per_atom": 226}, "structure": {"cell": {"a": 7.677, "b": 7.661, "c": 15.21, "alpha": 82.64, "beta": 84.07, "gamma": 60.71}, "sites": [["C", "2i", 0.0131, 0.2412, 0.486], ["C", "2i", 0.0274, 0.7948, 0.671], ["C", "2i", 0.0661, 0.2797, 0.6229], ["C", "2i", 0.1051, 0.7596, 0.5827], ["C", "2i", 0.1501, 0.7901, 0.7338], ["C", "2i", 0.241, 0.3611, 0.9029], ["C", "2i", 0.2347, 0.2343, 0.8338], ["C", "2i", 0.2526, 0.9538, 0.1307], ["C", "2i", 0.2491, 0.0851, 0.9717], ["C", "2i", 0.2562, 0.8031, 0.1937], ["C", "2i", 0.2544, 0.9312, 0.0397], ["C", "2i", 0.2525, 0.2287, 0.5603], ["C", "2i", 0.2631, 0.6328, 0.1675], ["C", "2i", 0.2623, 0.7579, 0.0151], ["C", "2i", 0.267, 0.6083, 0.0781], ["C", "2i", 0.3022, 0.72, 0.561], ["C", "2i", 0.3446, 0.7513, 0.7107], ["C", "2i", 0.4227, 0.7147, 0.6243], ["H", "2i", 0.0028, 0.4263, 0.6487], ["H", "2i", 0.0894, 0.1636, 0.6771], ["H", "2i", 0.1046, 0.5061, 0.9053], ["H", "2i", 0.093, 0.8195, 0.8013], ["H", "2i", 0.0989, 0.3116, 0.797], ["H", "2i", 0.2543, 0.8188, 0.2637], ["H", "2i", 0.2649, 0.5185, 0.2181], ["H", "2i", 0.2659, 0.7425, 0.945], ["H", "2i", 0.2737, 0.4745, 0.0581], ["H", "2i", 0.2928, 0.3487, 0.5513], ["H", "2i", 0.3579, 0.6947, 0.4929], ["H", "2i", 0.3684, 0.3891, 0.8911], ["H", "2i", 0.3662, 0.1769, 0.7882], ["H", "2i", 0.3841, 0.0902, 0.5831], ["H", "2i", 0.4329, 0.7541, 0.7613], ["H", "2i", 0.4261, 0.3133, 0.3938], ["O", "2i", 0.0807, 0.7119, 0.433], ["O", "2i", 0.2326, 0.0628, 0.8865], ["N", "2i", 0.1945, 0.2053, 0.4757], ["N", "2i", 0.2572, 0.2405, 0.9873], ["S", "2i", 0.2251, 0.1479, 0.3003], ["S", "2i", 0.2395, 0.1759, 0.163]], "relaxed_in": "r²SCAN+rVV10", "before_relaxation": {"source": "a measured one from the Crystallography Open Database", "space_group": "P-1", "cell": {"a": 7.769, "b": 7.773, "c": 15.557, "alpha": 85.84, "beta": 85.38, "gamma": 63.25}, "sites": [["C", "2i", 0.0185, 0.2409, 0.4829], ["C", "2i", 0.0354, 0.7818, 0.6722], ["C", "2i", 0.0779, 0.2638, 0.6187], ["C", "2i", 0.1035, 0.7543, 0.5853], ["C", "2i", 0.1599, 0.7757, 0.7332], ["C", "2i", 0.2345, 0.3319, 0.9052], ["C", "2i", 0.2435, 0.189, 0.8419], ["C", "2i", 0.2447, 0.9622, 0.1331], ["C", "2i", 0.2477, 0.073, 0.9775], ["C", "2i", 0.2514, 0.8192, 0.1932], ["C", "2i", 0.2536, 0.9285, 0.0445], ["C", "2i", 0.2547, 0.2224, 0.5584], ["C", "2i", 0.2676, 0.6457, 0.1674], ["C", "2i", 0.2694, 0.7524, 0.0207], ["C", "2i", 0.2763, 0.6119, 0.0811], ["C", "2i", 0.2947, 0.7185, 0.5635], ["C", "2i", 0.3478, 0.7406, 0.7096], ["C", "2i", 0.416, 0.7102, 0.6251], ["H", "2i", 0.0384, 0.3831, 0.6477], ["H", "2i", 0.1036, 0.1597, 0.6618], ["H", "2i", 0.1152, 0.4501, 0.9014], ["H", "2i", 0.1159, 0.7956, 0.7907], ["H", "2i", 0.1317, 0.2446, 0.807], ["H", "2i", 0.2448, 0.8402, 0.2517], ["H", "2i", 0.2728, 0.5511, 0.2088], ["H", "2i", 0.2755, 0.7294, 0.9625], ["H", "2i", 0.2866, 0.4953, 0.0639], ["H", "2i", 0.2912, 0.3267, 0.5572], ["H", "2i", 0.3407, 0.6999, 0.5061], ["H", "2i", 0.3426, 0.3624, 0.8944], ["H", "2i", 0.3593, 0.1492, 0.8042], ["H", "2i", 0.3632, 0.1032, 0.5759], ["H", "2i", 0.4286, 0.7376, 0.7513], ["H", "2i", 0.4567, 0.3158, 0.3903], ["O", "2i", 0.0686, 0.721, 0.4372], ["O", "2i", 0.246, 0.0283, 0.895], ["N", "2i", 0.1932, 0.2064, 0.4736], ["N", "2i", 0.2435, 0.2325, 0.99], ["S", "2i", 0.209, 0.1704, 0.2979], ["S", "2i", 0.2198, 0.1893, 0.1653]]}}, "measured": ["Measured at an unlisted temperature: a = 7.769 Å, b = 7.773 Å, c = 15.557 Å, α = 85.84°, β = 85.38° and γ = 63.25° (Kumar et al., New Journal of Chemistry, 2004; COD 7050229). The relaxed volume is 7.5% smaller. In the measured cell, the relaxed fractional coordinates put the farthest atom 0.48 Å from its measured place."], "notes_on_the_results": {"notes": ["DFT reaches this structure both by itself and after a learned potential has taken the relaxation's first steps. No distortion of lower symmetry was looked for, except any that an order of spins or orbitals brings, so the crystal may be unstable against one.", "Its volume ends 7% smaller than in the measured structure from which it began. The calculation leaves out thermal and zero-point expansion.", "The strongest bonds, judged by their lengths, form separate C₁₈H₁₆O₂N₂S₂ groups, and the shortest contact between those is H–H at 2.25 Å. Between atoms other than H it is C–N at 3.31 Å.", "No moments survive from a start with parallel spins.", "The band gap is indirect, from the zone-boundary point k = (0.5, 0.5, 0) to Γ. The least direct gap lies at the zone-boundary point k = (0.5, 0.5, 0). Here k is in the reciprocal axes of the conventional cell."]}, "run_times": {"relaxation_and_ground_state": ["The learned potential PET-MAD, first guess at the structure, which DFT may not use (80 atoms): 61 s on 4 vCPUs (AMD EPYC).", "r²SCAN+rVV10 single point, 2 runs (80 atoms, 12 k-points, spin-polarised): 23 to 26 s each on 16 vCPUs (Intel Xeon).", "r²SCAN+rVV10 relaxation, 5 runs (80 atoms): from 10 s (18 k-points, 2 steps) to 54 s (12 k-points, 14 steps) on 16 vCPUs, summing to 3.2 min.", "r²SCAN+rVV10 single point with band energies, 2 runs (80 atoms, 18 k-points): 25 s (bands at 30 k-points) and 35 s (bands at 67 k-points) on 16 vCPUs (Intel Xeon).", "Together these used 85 vCPU-minutes."]}}